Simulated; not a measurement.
{"formula": "KTi3Bi5", "space_group": "P6/mmm", "property": "orbital make-up of the electronic states", "method": {"name": "r²SCAN+rVV10, with Löwdin's projections of the states", "program": "our DFT code", "known_error": "In our tests on 61 crystals, our DFT code and VASP agreed within 0.05 eV on a centre and 1 point on a share nine times in ten, but another choice of orbitals often changes a share by 10 to 60% of itself, and typically moves a centre by 0.1 eV, or by 0.3 for an early metal's d and 0.7 for a metal's p."}, "notes": ["Our DFT code projects the states on free atoms' orbitals, made orthogonal by Löwdin's method, and our own script averages over energy, so counts and shares are approximate.", "A shell's centre is the mean energy of the middle 80% of its filled states, over all its element's atoms, and its marks are the means around their 10% and 90% points. Its count includes its share of the bonds, so a formally empty shell has one too.", "Energies are from the Fermi level, and states are counted down to −17 eV. A shell may have gaps between its marks, so its centre is a mean and needn't be a level. Weight in a distant band can pull a mark far out, and the centre too.", "Densities of states are of both spins, and are converged to about 5%, except beside narrow peaks and in dips. Those at the Fermi level are averaged over about 0.1 eV, so beside a steep edge they take in its tail.", "The empty d shell of K isn't projected on, though those of Ca, Sr and Ba are. So the other atoms' figures take in part of that weight, and can read up to about a fifth higher than they would beside one of those three.", "The rest of the states lies in shells that aren't named, such as most elements' outer s, or in no orbital, as between the atoms. Most metals' empty p shells aren't projected on, so their neighbours' counts and shares take in part of that weight.", "These states are calculated without spin–orbit coupling, which would split Bi 6p."], "values": {"filled_shells": {"K 3p": {"electrons_per_atom": 6.0, "centre_eV": -15.43, "lower_mark_eV": -15.5, "upper_mark_eV": -15.4}, "Ti 3d": {"electrons_per_atom": 3.0, "centre_eV": -1.28, "lower_mark_eV": -4.0, "upper_mark_eV": -0.3}, "Bi 6s": {"electrons_per_atom": 1.8, "centre_eV": -10.9, "lower_mark_eV": -12.0, "upper_mark_eV": -7.3}, "Bi 6p": {"electrons_per_atom": 3.5, "centre_eV": -2.57, "lower_mark_eV": -4.7, "upper_mark_eV": -0.8}}, "states_at_the_fermi_level_per_eV_per_atom": 0.5, "mean_states_per_eV_per_atom_in_ranges_from_the_fermi_level": {"−1.5 to 0 eV": 0.72, "−0.3 to 0 eV": 0.48, "0 to 0.3 eV": 0.47, "0 to 1.5 eV": 0.53}, "shares_at_the_fermi_level_percent": {"Ti 3d": 60, "Bi 6p": 34, "Bi 6s": 2, "the rest": 5}, "states_at_the_fermi_level_per_eV_per_atom_of_its_element": {"Ti 3d": 0.89, "Bi 6s": 0.014, "Bi 6p": 0.3}}, "structure": {"cell": {"a": 5.753, "c": 9.129}, "sites": [["K", "1a", 0, 0, 0], ["Ti", "3g", 0.5, 0, 0.5], ["Bi", "1b", 0, 0, 0.5], ["Bi", "4h", "1/3", "2/3", 0.2318]], "relaxed_in": "r²SCAN+rVV10", "starting_structure": "a calculated one from the Open Quantum Materials Database"}, "ground_state": {"method": "r²SCAN+rVV10", "program": "our DFT code", "energy_above_hull_meV_per_atom": 0, "magnetic_order": "none"}, "notes_on_the_results": {"notes": ["Within 1.5 eV of the Fermi level the density of states, per eV and atom and averaged over about 0.1 eV, is highest (1.58) at −0.45 eV. It stays above half of that from −0.72 to −0.28 eV. Within 1.5 eV of the Fermi level it is lowest (0.21) at +0.60 eV."]}, "run_times": {"this_property": ["Our DFT code, r²SCAN+rVV10 single point with density of states (9 atoms, 196 k-points, 1,352-point k-mesh for the density of states): 10 s on 16 vCPUs (AMD EPYC)."]}}